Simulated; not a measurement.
{"formula": "C18H6S3", "space_group": "P2_1", "property": "spin–orbit splittings at the band edges", "method": {"name": "r²SCAN with spin–orbit coupling", "program": "dft", "known_error": "In our tests on 11 semiconductors with no atom heavier than tellurium, r²SCAN's split-off energies were typically 5% under the measured ones (in Carrier and Wei, arXiv:cond-mat/0403409), while its gaps are usually too narrow, and its spin splittings have had only one test against measurement (Sakano et al., arXiv:1205.3005)."}, "notes": ["The bands, and so the gap, were made self-consistent with spin–orbit coupling, with no atom moved.", "The remaining notes are on the crystal's structure and ground state.", "In a crystal of molecules, the gap in r²SCAN+rVV10 was typically 35 to 45% narrower than by G₀W₀ in our tests."], "structure": {"cell": {"a": 9.659, "b": 7.177, "c": 9.811, "beta": 119.04}, "sites": [["C", "2a", 0.0104, 0, 0.2918], ["C", "2a", 0.0125, 0.6269, 0.0957], ["C", "2a", 0.0314, 0.5274, 0.2255], ["C", "2a", 0.0671, 0.9567, 0.5951], ["C", "2a", 0.0871, 0.456, 0.5286], ["C", "2a", 0.0951, 0.9944, 0.7475], ["C", "2a", 0.1194, 0.4872, 0.6811], ["C", "2a", 0.1416, 0.1839, 0.0125], ["C", "2a", 0.1663, -0.0002, 0.4167], ["C", "2a", 0.1879, 0.5239, 0.3506], ["C", "2a", 0.1961, 0.9879, 0.5717], ["C", "2a", 0.2151, 0.491, 0.5015], ["C", "2a", 0.2465, 0.0604, 0.8483], ["C", "2a", 0.2691, 0.1524, 0.9839], ["C", "2a", 0.2975, 0.6181, 0.3226], ["C", "2a", 0.3524, 0.5523, 0.6317], ["C", "2a", 0.4426, 0.6663, 0.4526], ["C", "2a", 0.4693, 0.6343, 0.605], ["H", "2a", 0.0067, 0.5209, 0.8246], ["H", "2a", 0.1627, 0.2666, 0.1133], ["H", "2a", 0.2616, 0.0199, 0.3901], ["H", "2a", 0.382, 0.2163, 0.0617], ["H", "2a", 0.4214, 0.1867, 0.2997], ["H", "2a", 0.4684, 0.2429, 0.5613], ["S", "2a", 0.2024, 0.6976, 0.1262], ["S", "2a", 0.322, 0.5478, 0.7964], ["S", "2a", 0.3624, 0.0509, 0.7528]], "relaxed_in": "r²SCAN+rVV10", "starting_structure": "a measured one from the Crystallography Open Database"}, "values": {"r²SCAN_gap_without_the_coupling_eV": 2.67, "r²SCAN_gap_with_the_coupling_eV": 2.67, "valence_top_at": "Γ", "conduction_bottom_at": "Γ", "valence_spin_splitting_meV": 0, "valence_spin_splitting_coefficient_α_eV_Å": "under 0.05", "conduction_spin_splitting_meV": 0, "conduction_spin_splitting_coefficient_α_eV_Å": "under 0.05"}, "ground_state": {"method": "r²SCAN+rVV10", "program": "dft", "energy_above_hull_meV_per_atom": 205, "magnetic_order": "none"}, "notes_on_the_results": {"notes": ["Without the coupling, neither edge is a threefold level that lies clear of the other bands, so no split-off energy is given.", "Spins at the valence edge: the band's two branches lie within 1 meV of each other. Near Γ they have no splitting that is linear in k, or one with a coefficient under 0.05 eV Å.", "Spins at the conduction edge: the band's two branches lie within 1 meV of each other. Near Γ they have no splitting that is linear in k, or one with a coefficient under 0.05 eV Å."]}, "run_times": {"this_property": ["r²SCAN single point, 2 runs (54 atoms): 8 s (16 k-points) and 20 s (72 k-points) on 16 vCPUs (AMD EPYC).", "r²SCAN single point with band energies, 2 runs (54 atoms, 16 k-points): 15 s (bands at 5 k-points) and 27 s (bands at 68 k-points) on 16 vCPUs.", "r²SCAN+SOC single point with band energies (54 atoms, 16 k-points, with a search for the band edges over many further k-points): 2.3 min on 16 vCPUs (AMD EPYC).", "Together these used 56 vCPU-minutes."]}}